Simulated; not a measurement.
{"formula": "HfTe", "space_group": "Pnma", "property": "relaxed structure and formation energy", "method": {"name": "r²SCAN", "program": "our DFT code", "known_error": "On compounds other than oxides and halides in our tests, it missed measured formation enthalpies by 0.06 eV per atom and volumes by 1.6% on average. Its competing phases and elements may have used any of our builds. Put on one zero, their energies agreed within 0.13 meV per atom in nine of ten, but about one magnetic run in fifty ended in another state."}, "notes": ["A learned potential took the relaxation's first steps, and DFT finished it. No distortion of lower symmetry was looked for, except any that an order of spins or orbitals brings, so the crystal may be unstable against one.", "The values with spin–orbit coupling rest on a further run, with no atom moved. All the others leave it out. In our tests on six compounds, our DFT code and VASP differed by 0.01 eV per atom on average in the coupling's effect on the formation energy.", "The hull is built from a list of measured and predicted phases of these elements, in the same method. Most of those were relaxed by a learned potential and then loosely by DFT, which in a few left the potential's cell as it was.", "In our tests the cohesive energies of 22 transition metals missed by 0.4 eV per atom on average, and a compound carries its elements' errors in proportion.", "The states at the Fermi level are averaged over about 0.1 eV.", "The formation energy is relative to hcp Hf and trigonal Te."], "values": {"formation_energy_eV_per_atom": -0.754, "energy_above_hull_meV_per_atom": 54, "cohesive_energy_eV_per_atom": 5.07, "band_gap_eV": 0.0, "states_at_fermi_level_per_eV_per_atom": 0.33, "unenhanced_sommerfeld_coefficient_mJ_per_K2_per_mol_of_atoms": 0.77, "density_g_per_cm3": 10.62, "volume_Å3_per_atom": 23.93, "magnetic_order": "none", "formation_energy_with_spin_orbit_eV_per_atom": -0.744, "band_gap_with_spin_orbit_eV": 0.0, "states_at_fermi_level_with_spin_orbit_per_eV_per_atom": 0.33, "dimensions_of_bonding": 3, "is_polar": false, "nearest_neighbours_Å": {"Hf–Te": 2.88}, "neighbours": {"Hf": "6 Te at 2.88 to 3.06 Å and 4 Hf (2 at 3.14 and 2 at 3.72 Å) [HfTe₆ octahedron, angles 76 to 115°]", "Te": "6 Hf at 2.88 to 3.06 Å"}, "lowest_mixture_of_other_formulas": [{"formula": "Hf3Te2", "space_group": "I4/mmm", "share_of_atoms": 0.625, "formation_energy_eV_per_atom": -0.698, "structure_is_from": "the Materials Project"}, {"formula": "HfTe2", "space_group": "P-3m1", "share_of_atoms": 0.375, "formation_energy_eV_per_atom": -0.994, "structure_is_from": "the Materials Project"}], "energy_above_that_mixture_meV_per_atom": 54}, "structure": {"cell": {"a": 7.478, "b": 3.72, "c": 6.883}, "sites": [["Hf", "4c", 0.0089, 0.25, 0.1837], ["Te", "4c", 0.2049, 0.25, 0.5734]], "relaxed_in": "r²SCAN", "before_relaxation": {"source": "a calculated one from the Alexandria database", "space_group": "Pnma", "cell": {"a": 7.545, "b": 3.69, "c": 6.891}, "sites": [["Hf", "4c", 0.0097, 0.25, 0.1848], ["Te", "4c", 0.2046, 0.25, 0.5699]]}}, "notes_on_the_results": {"notes": ["Through its 6 Te, Hf shares faces with 2 Hf, edges with 6 Hf, and corners with 12 Hf (Hf–Te–Hf 125 to 140°).", "Another structure of this formula, one from Alexandria in space group P4/nmm, lies 27 meV per atom below the crystal. That structure has a formation energy of −0.781 eV per atom and 25.7 Å³ per atom, and is listed with 4 atoms in its primitive cell. On its own mesh of k-points, that structure's gap is zero in r²SCAN.", "The relaxed crystal is itself among the listed phases, one built by analogy with a form of ZrTe.", "No lower state came from starting with parallel spins."]}, "run_times": {"relaxation_and_ground_state": ["The learned potential PET-MAD, first guess at the structure, which DFT may not use (8 atoms): 9 s on 4 vCPUs (Intel Xeon).", "Our DFT code, r²SCAN single point, 5 runs (8 atoms): from 11 s (168 k-points, light settings) to 24 s (450 k-points) on 4 vCPUs (AMD EPYC), summing to 93 s.", "Our DFT code, r²SCAN relaxation, 2 runs (8 atoms): 11 s (192 k-points, 6 steps) and 16 s (450 k-points, 4 steps) on 16 vCPUs.", "Our DFT code, r²SCAN single point with band energies (8 atoms, 270 k-points, bands at 226 k-points): 11 s on 16 vCPUs (AMD EPYC).", "Our DFT code, r²SCAN single point with density of states (8 atoms, 108 k-points, 864-point k-mesh for the density of states): 26 s on 4 vCPUs (AMD EPYC).", "Our DFT code, r²SCAN+SOC single point with density of states (8 atoms, 108 k-points, 864-point k-mesh for the density of states): 31 s on 16 vCPUs (AMD EPYC).", "Together these used 27 vCPU-minutes."]}}